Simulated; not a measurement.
{"material": "amorphous Ge₃₃S₆₇", "nominal_atomic_percent": {"Ge": 33.0, "S": 67.0}, "how_its_cells_were_made": "A learned potential (a NEP) cooled 6 melts of about 100 atoms (starting temperature 1200 K) at 0.7 K/ps, under 0.3 GPa, and another, PET-MAD, annealed them. VASP, in r²SCAN+rVV10 without spin, then relaxed each glass's atoms and volume at 0 K. The melts were cooled under a load, which was chosen to bring six trial glasses near their measured densities. So fast a quench leaves more disorder than a real glass has, and the composition may really crystallise or unmix.", "cells": 6, "density": {"method": "The volume that VASP's r²SCAN+rVV10 gave after the learned potential's quench.", "known_error": "It was about 4% under the measured density in 32 chalcogenide glasses and films.", "g_per_cm3": 2.7}, "thermal_conductivity": {"method": "Calculated by the harmonic theory of Allen and Feldman, in r²SCAN+rVV10 without spin, by our plane-wave PAW DFT code. That relaxed each cell's atoms again at its volume, to 0.003 eV/Å, and found its force constants by perturbation theory, at 300 eV and Γ. They were interpolated to 4×4×4 wavevectors, with the long-ranged forces of the Born charges. A mode's diffusivity sums its couplings to the others by the heat flux, and we gave that sum's delta function a Gaussian's standard deviation of 0.61 to 0.63 meV, which is four spacings of the lower half of the modes. The modes have Bose–Einstein statistics, and the structure is frozen at every temperature. Anharmonicity, the long free paths of sound waves, any electrons' heat and a film's interfaces are left out.", "known_error": "It usually reads low, and it failed its check on changes. For about 35 chalcogenide glasses and films at room temperature, it gave a median of about 0.75 of the measured value, and 0.6 to 1.15 for eight in ten. Most bulk selenides read about 0.7, as did Ge₂Sb₂Te₅, the best-measured film, while one laboratory's films and two Te-rich glasses mostly read high. It followed the changes among bulk Ge–Ga–Se glasses, but among like tellurides it did worse than assuming none. Other temperatures are unchecked, and many such glasses soften or crystallise below 600 K.", "numerical_tests": "In tests on about ten chalcogenide cells, another k-point moved the value at 300 K by up to 4%, and the recommended 500 eV by about 1% at most. Leaving out the Born charges' forces lowered it by 2 to 6%. VASP's force constants, with our own sum, gave 7% more in one cell. Twice the atoms moved GeSe₂'s by −1 ± 3%.", "at_300_k_w_per_m_k": 0.222, "its_standard_error_over_the_cells": 0.008, "by_cell_at_300_k_w_per_m_k": {"1": 0.203, "2": 0.214, "3": 0.205, "4": 0.231, "5": 0.228, "6": 0.253}, "thermal_diffusivity_at_300_k_mm2_per_s": 0.17, "by_temperature_w_per_m_k": {"100 K": 0.172, "150 K": 0.196, "200 K": 0.209, "250 K": 0.217, "300 K": 0.222, "400 K": 0.228, "500 K": 0.231, "600 K": 0.232}}, "minimum_thermal_conductivity": {"method": "Cahill and Pohl's formula, for comparison, with the speeds of sound from Voigt's averages of VASP's r²SCAN+rVV10 elastic constants. For those a learned potential proposed how the ions follow a strain.", "known_error": "It reads high. For about 35 chalcogenides, the value at 300 K was a median 1.3 times the measured one, and 1.1 to 2.1 for eight in ten. Such cells' Young's moduli average about 14% under the measured ones, so the speeds are probably a little low.", "longitudinal_and_transverse_speeds_km_per_s": [2.73, 1.49], "at_300_k_w_per_m_k": 0.34, "at_high_temperature_w_per_m_k": 0.34}, "thermodynamics": {"method": "Our harmonic sums over the same r²SCAN+rVV10 modes of our DFT code, at constant volume.", "known_error": "They weren't checked against measurements. They leave out anharmonicity, expansion, the glass transition and the configurational entropy.", "heat_capacity_j_per_g_k": {"100 K": 0.274, "150 K": 0.364, "200 K": 0.423, "250 K": 0.459, "300 K": 0.483, "400 K": 0.509, "500 K": 0.523, "600 K": 0.53}, "vibrational_entropy_at_300_k_j_per_k_and_mole_of_atoms": 30.4, "zero_point_energy_mev_per_atom": 42.9}, "vibrations": {"method": "Our sums over the same harmonic r²SCAN+rVV10 modes and Allen–Feldman diffusivities of our DFT code, with the cells pooled. A participation ratio is 1 where all atoms share a mode's energy equally.", "known_error": "They weren't checked against measurements. In four cells of various glasses, VASP's wavenumbers agreed within about 5 cm⁻¹ (root mean square). So small a cell describes the lowest band poorly, and overstates a localised mode's participation ratio.", "columns": ["per cent of the modes", "their mean diffusivity in mm²/s", "per cent of the conductivity at 300 K", "their mean participation ratio at Γ", "per cent of the infrared intensity at Γ, by the Born charges of every cell"], "by_wavenumber_per_cm": {"0 to 50": [7.7, 0.493, 25.4, 0.48, 0.1], "50 to 100": [14.6, 0.305, 29.4, 0.47, 0.9], "100 to 150": [17.6, 0.187, 21.4, 0.43, 3.5], "150 to 200": [12.0, 0.112, 8.5, 0.32, 5.5], "200 to 250": [4.3, 0.036, 1.0, 0.14, 1.8], "250 to 300": [1.7, 0.009, 0.1, 0.04, 4.7], "300 to 350": [10.8, 0.046, 2.7, 0.14, 25.1], "350 to 400": [16.3, 0.088, 7.4, 0.26, 42.3], "400 to 450": [13.3, 0.066, 4.3, 0.23, 15.4], "450 to 500": [1.5, 0.005, 0.0, 0.04, 0.7], "500 to 550": [0.1, 0.0, 0.0, 0.02, 0.1]}}, "dielectric_response": {"method": "Perturbation theory in r²SCAN+rVV10 by our DFT code, on one shifted k-point, with the ions' part from the harmonic modes at Γ. One soft mode can dominate that part in a cell, so these are medians over every cell.", "known_error": "These weren't checked against measurements, and defect levels in a quenched cell's gap can inflate them. In 99 chalcogenide cells the electronic constant was a median 6% above that of a method in VASP, and the static one 9%.", "electronic_dielectric_constant": 4.5, "static_dielectric_constant": 6.34, "mean_born_charges_e": {"Ge": 2.49, "S": -1.23}}, "run_times": ["r²SCAN+rVV10 relaxation, perturbation theory with a field and Allen–Feldman sums in our DFT code, 6 runs (100 atoms): 472 to 579 s each on 16 vCPUs (AMD EPYC)."]}